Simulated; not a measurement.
{"formula": "CaSnB12", "space_group": "Fm-3m", "property": "effective masses", "method": {"name": "r²SCAN without spin–orbit coupling or phonons, as the bare bands' conductivity masses, averaged over each edge's carriers at 300 K", "program": "The DFT code and BoltzTraP2 26.3.1"}, "notes": ["The distance to the next band is the least at one k-point, among the states within 0.1 eV of the edge."], "caution": "Some of these results are doubtful; see the notes after them.", "structure": {"cell": {"a": 8.333}, "sites": [["Ca", "4a", 0, 0, 0], ["Sn", "4b", 0.5, 0.5, 0.5], ["B", "48g", 0.1011, 0.25, 0.25]], "relaxed_in": "r²SCAN", "starting_structure": "a calculated one from the Alexandria database"}, "values": {"electron_mass_mₑ": 0.31, "electron_density_of_states_mass_mₑ": 0.68, "effective_density_of_conduction_states_at_300_K_per_cm3": 1.4e+19, "conduction_bottom_at": "X", "distance_to_the_next_conduction_band_eV": 1.12, "hole_mass_mₑ": 0.32, "hole_density_of_states_mass_mₑ": 1.1, "effective_density_of_valence_states_at_300_K_per_cm3": 3e+19, "valence_top_at": "X", "distance_to_the_next_valence_band_eV": 1.25}, "ground_state": {"method": "r²SCAN", "program": "dft", "energy_above_hull_meV_per_atom": 104, "magnetic_order": "none"}, "notes_on_the_results": {"notes": ["The gap of these bands, 0.49 eV, is well under HSE06's with spin–orbit coupling, 0.89, so their edges may be other states than the real ones, or have other shapes.", "The remaining notes are on the crystal's structure and ground state.", "In r²SCAN, a gap as narrow as this crystal's is often half the real one, or less."], "on_the_method": {"known_error": "These bands' gap is far from HSE06's, which our tests don't cover, and a light band's mass can then be off by a factor of two or more."}}, "run_times": {"this_property": ["r²SCAN single point with band energies, 2 runs (14 atoms, 6×6×6 k-mesh): 7 s (bands at 20 k-points) and 8 s (bands at 76 k-points) on 4 vCPUs (AMD EPYC).", "r²SCAN single point with band energies, 4 runs (14 atoms, 6×6×6 k-mesh): from 5 s (bands at 119 k-points) to 8 s (bands at 320 k-points) on 16 vCPUs (AMD EPYC), summing to 25 s.", "BoltzTraP2, band interpolation and Boltzmann transport (14 atoms, 4 bands, 374 irreducible k-points): 15 s on 4 vCPUs (AMD EPYC).", "Together these used 8.7 vCPU-minutes."]}}